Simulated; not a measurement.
{"formula": "YInO3", "space_group": "P6_3/mmc", "property": "infrared spectrum", "method": {"name": "r²SCAN, from the harmonic vibrations at Γ and the Born charges", "program": "dft", "known_error": "In our tests of r²SCAN on 200 measured infrared and Raman lines of 41 crystals, half of the frequencies were within 1.6% and nine in ten within 7%, soft ones worst, but no intensity was compared with a measurement."}, "notes": ["By symmetry, the optical modes are A1g + E1g + 3E2g, seen in Raman spectra alone; 3A2u + 3E1u, seen in infrared spectra alone; and 3B1g + 2B2u + 2E2u, seen in neither.", "Only a few kinds of bond are examined in naming a mode's motion, so it may also stretch others.", "The lines are at their harmonic, transverse frequencies, and a negative one is imaginary. Stability away from Γ wasn't calculated. Intensities are areas, averaged over directions and for a mole of the formula as it's written. A relative one has the largest as 100, and is null where symmetry forbids the line. Brackets give the direction of the field that is absorbed. Only the main shares of the kinetic energy are given.", "The remaining notes are on the crystal's structure and ground state.", "The gap in r²SCAN is typically 20 to 30% too narrow, by our tests."], "caution": "The crystal's structure or ground state is in some doubt; see the notes after the results.", "values": {"infrared_active_lines": 6, "strongest_line_cm-1": 296, "its_intensity_km_per_mol": 1932, "total_intensity_km_per_mol": 3673, "highest_polar_longitudinal_frequency_cm-1": 629, "lines": [{"frequency_cm-1": -32, "symmetry": "A2u (∥ c)", "relative_intensity": 23, "raman_active": false, "kinetic_energy": "O 64%, Y 34%"}, {"frequency_cm-1": 80, "symmetry": "E2g", "relative_intensity": null, "raman_active": true, "kinetic_energy": "In 90%"}, {"frequency_cm-1": 83, "symmetry": "E2u", "relative_intensity": null, "raman_active": false, "kinetic_energy": "Y 84%, O 16%"}, {"frequency_cm-1": 110, "symmetry": "E1u (⊥ c)", "relative_intensity": 0, "raman_active": false, "kinetic_energy": "Y 48%, In 43%"}, {"frequency_cm-1": 131, "symmetry": "B1g", "relative_intensity": null, "raman_active": false, "kinetic_energy": "In 70%, O 30%"}, {"frequency_cm-1": 162, "symmetry": "B2u", "relative_intensity": null, "raman_active": false, "kinetic_energy": "Y 92%"}, {"frequency_cm-1": 287, "symmetry": "A2u (∥ c)", "relative_intensity": 6, "raman_active": false, "kinetic_energy": "In 48%, Y 27%, O 24%"}, {"frequency_cm-1": 296, "symmetry": "E1u (⊥ c)", "relative_intensity": 100, "raman_active": false, "kinetic_energy": "O 82%, Y 16%"}, {"frequency_cm-1": 297, "symmetry": "E2u", "relative_intensity": null, "raman_active": false, "kinetic_energy": "O 84%, Y 16%"}, {"frequency_cm-1": 311, "symmetry": "B1g", "relative_intensity": null, "raman_active": false, "kinetic_energy": "O 79%, In 21%"}, {"frequency_cm-1": 383, "symmetry": "E2g", "relative_intensity": null, "raman_active": true, "kinetic_energy": "O 99%"}, {"frequency_cm-1": 386, "symmetry": "E1g", "relative_intensity": null, "raman_active": true, "kinetic_energy": "O 100%"}, {"frequency_cm-1": 498, "symmetry": "A2u (∥ c)", "relative_intensity": 31, "raman_active": false, "kinetic_energy": "O 93%", "motion": "stretches In–O"}, {"frequency_cm-1": 523, "symmetry": "E1u (⊥ c)", "relative_intensity": 30, "raman_active": false, "kinetic_energy": "O 91%", "motion": "stretches In–O"}, {"frequency_cm-1": 524, "symmetry": "E2g", "relative_intensity": null, "raman_active": true, "kinetic_energy": "O 91%", "motion": "stretches In–O"}, {"frequency_cm-1": 603, "symmetry": "B2u", "relative_intensity": null, "raman_active": false, "kinetic_energy": "O 92%", "motion": "stretches In–O"}, {"frequency_cm-1": 604, "symmetry": "A1g", "relative_intensity": null, "raman_active": true, "kinetic_energy": "O 100%", "motion": "stretches In–O"}, {"frequency_cm-1": 633, "symmetry": "B1g", "relative_intensity": null, "raman_active": false, "kinetic_energy": "O 91%", "motion": "stretches In–O"}]}, "structure": {"cell": {"a": 3.639, "c": 12.33}, "sites": [["Y", "2a", 0, 0, 0], ["In", "2c", "1/3", "2/3", 0.25], ["O", "2b", 0, 0, 0.25], ["O", "4f", "1/3", "2/3", 0.0789]], "relaxed_in": "r²SCAN", "starting_structure": "a calculated one from the Alexandria database"}, "ground_state": {"method": "r²SCAN", "program": "dft", "energy_above_hull_meV_per_atom": 26, "magnetic_order": "none"}, "notes_on_the_results": {"notes": ["The Born charges, as means over directions and each element's atoms, are 3.84 for Y, 3.09 for In and −2.31 for O.", "The remaining notes are on the crystal's structure and ground state.", "Another structure of this formula, a measured one (COD 4031663) in space group P6_3cm, lies 22 meV per atom below the crystal."]}, "run_times": {"this_property": ["r²SCAN DFPT Γ-point phonons, permittivity and Born charges with their ground state (10 atoms, 192 k-points, further k-points of its own for the field's response): 27 s on 16 vCPUs (Intel Xeon)."]}}